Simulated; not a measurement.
{"formula": "K2PbPaS4", "space_group": "P2/m", "property": "orbital make-up of the electronic states", "method": {"name": "r²SCAN+rVV10, with Löwdin's projections of the states", "program": "our DFT code", "known_error": "In our tests on 61 crystals, our DFT code and VASP agreed within 0.05 eV on a centre and 1 point on a share nine times in ten, but another choice of orbitals often changes a share by 10 to 60% of itself, and typically moves a centre by 0.1 eV, or by 0.3 for an early metal's d and 0.7 for a metal's p."}, "notes": ["Our DFT code projects the states on free atoms' orbitals, made orthogonal by Löwdin's method, and our own script averages over energy, so counts and shares are approximate.", "A shell's centre is the mean energy of the middle 80% of its filled states, over all its element's atoms, and its marks are the means around their 10% and 90% points. Its count includes its share of the bonds, so a formally empty shell has one too.", "Energies are from the valence-band top, and states are counted down to −12 eV, or −17 for K 3p, Pb 6s, Pb 6p, Pa 6d and S 3p. A shell may have gaps between its marks, so its centre is a mean and needn't be a level. Weight in a distant band can pull a mark far out, and the centre too.", "In reality the 5f states of Pa are much changed by spin–orbit coupling and by correlation, which are left out, so their figures are only a rough guide.", "The shares of the highest filled and the lowest empty state are means over any states that are degenerate with them. Those within 0.3 eV can differ, since a flatter band nearby can outweigh that state.", "The rest of the states lies in shells that aren't named, such as most elements' outer s, or in no orbital, as between the atoms. Most metals' empty p shells aren't projected on, so their neighbours' counts and shares take in part of that weight.", "The d shell of Pa is wide enough to take in part of the neighbours' states, so its weight in the filled states can be too high.", "These states are calculated without spin–orbit coupling, which would split Pb 6p.", "The remaining notes are on the crystal's structure and ground state.", "Few compounds of Pa have been made, so a missing competing phase is likelier than usual.", "A partly filled 5f shell has several states in r²SCAN, and a calculation can end in one that is up to 0.1 eV per atom above the lowest, with another gap and another ranking of the magnetic orders.", "r²SCAN puts the filled 5f levels of protactinium too high and the empty ones too low, so the real gap may be much wider than r²SCAN's.", "With spin–orbit coupling a gap in r²SCAN+rVV10 is usually too narrow, so it needn't be nearer the real one than the gap without.", "r²SCAN+rVV10 can choose the wrong magnetic order, or give one to a crystal that really has none."], "caution": "The crystal's structure or ground state is in some doubt; see the notes after the results.", "structure": {"cell": {"a": 7.324, "b": 4.182, "c": 7.59, "beta": 108.15}, "sites": [["K", "1a", 0, 0, 0], ["K", "1e", 0.5, 0.5, 0], ["Pb", "1f", 0, 0.5, 0.5], ["Pa", "1g", 0.5, 0, 0.5], ["S", "2m", 0.2629, 0, 0.712], ["S", "2n", 0.2816, 0.5, 0.2923]], "relaxed_in": "r²SCAN+rVV10", "starting_structure": "a calculated one from the Alexandria database"}, "values": {"filled_shells": {"K 3p": {"electrons_per_atom": 6.0, "centre_eV": -14.71, "lower_mark_eV": -15.1, "upper_mark_eV": -14.1}, "Pb 6s": {"electrons_per_atom": 1.9, "centre_eV": -7.68, "lower_mark_eV": -10.3, "upper_mark_eV": -1.8}, "Pb 6p": {"electrons_per_atom": 1.5, "centre_eV": null, "lower_mark_eV": null, "upper_mark_eV": -3.1}, "Pa 6d": {"electrons_per_atom": 2.3, "centre_eV": null, "lower_mark_eV": null, "upper_mark_eV": -2.7}, "Pa 5f": {"electrons_per_atom": 1.8, "centre_eV": -1.19, "lower_mark_eV": -3.4, "upper_mark_eV": 0.0}, "S 3p": {"electrons_per_atom": 4.8, "centre_eV": -3.34, "lower_mark_eV": -4.6, "upper_mark_eV": -2.3}}, "shares_within_0.3_eV_of_the_valence_band_top_percent": {"Pa 5f": 98, "S 3p": 1, "the rest": 1}, "shares_within_0.3_eV_of_the_conduction_band_bottom_percent": {"Pa 5f": 71, "Pa 6d": 17, "S 3p": 4, "Pb 6p": 1, "the rest": 6}, "shares_of_the_highest_filled_state_percent": {"Pa 5f": 98, "S 3p": 1, "the rest": 1}, "shares_of_the_lowest_empty_state_percent": {"Pa 5f": 74, "Pa 6d": 14, "Pb 6p": 5, "S 3p": 2, "the rest": 5}}, "ground_state": {"method": "r²SCAN+rVV10", "program": "our DFT code", "energy_above_hull_meV_per_atom": 9, "magnetic_order": "antiferromagnetic"}, "notes_on_the_results": {"notes": ["Part of Pb 6p lies far down, among the s bands, which pull its lower mark down to −12.9 eV, and can pull its centre too, which comes out at −5.04 eV, so neither is given as a value.", "Part of Pa 6d lies far down, among the s bands, which pull its lower mark down to −13.2 eV, and can pull its centre too, which comes out at −5.50 eV, so neither is given as a value.", "The highest energy at which K 3p holds most of the states is −14.24 eV, and the next band begins 0.20 eV above that.", "The remaining notes are on the crystal's structure and ground state.", "The ground state's moments on protactinium are the spins alone, without the orbital moments that spin–orbit coupling brings. The real moments on protactinium, and their order, may be quite different, or they may vanish.", "Against the structure on which the magnetic orders were first compared, the lowest one's relaxation strains the crystal by up to 1.4%.", "The ground state's band edges weren't searched for again with spin–orbit coupling, so its gap with that may be too wide."]}, "run_times": {"this_property": ["Our DFT code, r²SCAN+rVV10 single point with density of states (32 atoms, 60 k-points, 256-point k-mesh for the density of states, spin-polarised): 6.6 min on 16 vCPUs (Intel Xeon)."]}}